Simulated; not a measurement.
{"material": "PtSb on AlN(000-1)", "family": "contacts to nitride semiconductors", "design": {"semiconductor": "AlN", "face": "(000-1)", "contact": "PtSb"}, "name": "PtSb on AlN(000-1)", "semiconductor": "AlN", "semiconductor_face": "(000-1)", "contact": "PtSb", "contact_structure": "relaxed from COD 1538731", "contact_space_group": "P6_3/mmc", "spin": "none, so any magnetic order is left out", "terminating_element": null, "segregated_element": null, "method": "Periodic cells of alternating semiconductor and contact, each with two interfaces and its own orientation of the contact, which takes the strain. The learned potential PET-MAD chose each cell's endings and arrangement. Our DFT code then relaxed all but the semiconductor's middle in r²SCAN (PAW, 480 eV). A barrier joins r²SCAN's Fermi level to the bulk's HSE06 band edges through the electrostatic potential in that middle, with spin–orbit coupling in the valence edge. It is the named face's, and the interface energy is the mean of that face's and the opposite one's. The interface energy is against the bulk semiconductor and the strained contact, whose strain energy is the learned potential's, at the chemical potentials given, which are in the middle of any range that is left free, and against the pure element for any added atoms. That with no reservoir has each cell at the potentials that favour it least, of those that the two crystals allow. A relaxation has settled once its forces are under 0.12 eV/Å and the next step promises under 0.03 eV, or once they are under 0.35 eV/Å and two steps have gained under 0.03 eV.", "check_against_measurements": {"summary": "This method failed its comparison with measurements on such contacts. Against published electron barriers of 13 contacts on GaN and AlN, it was 1.16 eV off (root mean square), though studies of n-type and p-type layers differ by more than that among themselves. Within one study, the difference between two contacts was 1.00 eV off, which is worse than the 0.42 eV of predicting none. AlGaN₂, BN, most compounds and interface energies are unchecked. That comparison came before the search was made to favour stoichiometric faces, and a rerun of most of its cases was still worse than predicting none. The calculated gaps of GaN and AlN are 3.15 and 5.61 eV, against a measured 3.43 (Liu et al., MRS Proceedings) and 6.02 (Physical Review B 82, 075208, 2010). So these values are this method's, and aren't known to be a real contact's.", "properties": {}}, "notes": ["on this polar face the barrier is rough, as the potential's slope in the semiconductor's middle is followed in a straight line to the face", "every interface is clean and at 0 K; the search lets the outer 3 to 4 Å of each crystal mix, which for a reactive metal can take up most or all of the contact, as that may be only 11 Å thick", "the search is short and can miss the lowest arrangement, and the barriers have no image lowering or band bending", "the k-mesh is shifted to leave out the zone's centre, so states at a band's very edge aren't sampled; a negative barrier means that the Fermi level lies in the band, and its size is rough", "VASP supplied the band edges' small steps from the k-mesh to the true extrema, and the spin–orbit shift", "in choosing the cells, any more or less N than a stoichiometric face has was priced at whichever end of the semiconductor's range of chemical potentials favours it least", "the search could add or remove outer atoms, so the element that meets the contact needn't be the one that usually ends this face"], "electron_barrier_eV": 3.69, "hole_barrier_eV": 1.92, "hse06_band_gap_eV": 5.61, "interface_energy_J_per_m2": 2.09, "interface_energy_with_no_reservoir_J_per_m2": 2.24, "values_are": "means over the cells", "cells_without_a_result": 0, "barrier_standard_error_eV": 0.19, "barrier_standard_error_is": "from the 0.27 eV by which such a contact's cells usually scatter", "chemical_potentials_against_the_elements_eV": {"Al": -1.63, "N": -1.63, "Pt": -0.43, "Sb": -0.43}, "cells": [{"contact_face": "(0001)", "contact_strains_percent": [-1.7, -1.7], "area_angstrom2": 58.5, "formula": "Al63N63Pt25Sb24", "electron_barrier_eV": 3.64, "hole_barrier_eV": 1.97, "interface_energy_J_per_m2": 2.07, "rough_electron_barrier_at_the_opposite_face_eV": 3.3, "k_mesh": [4, 4, 1], "largest_force_eV_per_angstrom": 0.179, "relaxation_settled": true, "thickest_mixed_layer_angstrom": 0.0, "contact_atoms": 49, "contact_atoms_over_3.6_angstrom_from_the_semiconductors": 38, "structure_from_the_learned_potential": {"lattice_angstrom": [[6.212, 5.38, 0.0], [-7.765, 2.69, 0.0], [-3.305, -1.762, 40.211]], "species": ["Pt", "Pt", "Pt", "Pt", "Sb", "Sb", "Sb", "Sb", "Pt", "Pt", "Pt", "Pt", "Pt", "Al", "Al", "Al", "Al", "Al", "Al", "Al", "N", "N", "N", "N", "N", "N", "N", "Al", "Al", "Al", "Al", "Al", "Al", "Al", "N", "N", "N", "N", "N", "N", "N", "Al", "Al", "Al", "Al", "Al", "Al", "Al", "N", "N", "N", "N", "N", "N", "N", "Al", "Al", "Al", "Al", "Al", "Al", "Al", "N", "N", "N", "N", "N", "N", "N", "Al", "Al", "Al", "Al", "Al", "Al", "Al", "N", "N", "N", "N", "N", "N", "N", "Al", "Al", "Al", "Al", "Al", "Al", "Al", "N", "N", "N", "N", "N", "N", "N", "Al", "Al", "Al", "Al", "Al", "Al", "Al", "N", "N", "N", "N", "N", "N", "N", "Al", "Al", "Al", "Al", "Al", "Al", "Al", "N", "N", "N", "N", "N", "N", "N", "Al", "Al", "Al", "Al", "Al", "Al", "Al", "N", "N", "N", "N", "N", "N", "N", "Sb", "Sb", "Sb", "Sb", "Pt", "Pt", "Pt", "Pt", "Sb", "Sb", "Sb", "Sb", "Pt", "Pt", "Pt", "Pt", "Sb", "Sb", "Sb", "Sb", "Pt", "Pt", "Pt", "Pt", "Sb", "Sb", "Sb", "Sb", "Pt", "Pt", "Pt", "Pt", "Sb", "Sb", "Sb", "Sb"], "cartesian_positions_angstrom": [[-2.181, 3.974, -15.427], [0.983, 6.746, -15.419], [4.959, 5.194, -15.408], [1.728, 2.623, -15.198], [0.107, 4.569, -14.118], [-3.746, 5.904, -13.825], [-6.926, 3.103, -13.778], [-3.135, 2.116, -13.588], [4.523, 5.56, -12.585], [-2.092, 4.37, -12.544], [0.76, 6.752, -12.525], [-0.053, 2.438, -12.39], [2.049, 4.24, -12.366], [-0.064, 0.055, -10.33], [0.046, 5.424, -10.308], [-3.039, 5.318, -10.302], [1.508, 2.738, -10.288], [-4.725, 2.6, -10.274], [-1.522, 2.717, -10.277], [3.139, 5.351, -10.283], [-6.238, 3.6, -9.748], [-1.538, 6.315, -9.726], [-3.152, 3.522, -9.714], [3.156, 3.527, -9.713], [-0.012, 3.654, -9.621], [-1.571, 0.931, -9.624], [1.599, 6.239, -9.602], [-6.22, 3.591, -7.785], [-1.546, 6.288, -7.779], [-3.116, 3.57, -7.77], [3.116, 3.573, -7.771], [-0.006, 3.606, -7.725], [-1.559, 0.902, -7.728], [1.563, 6.265, -7.714], [-3.094, 5.37, -7.204], [1.555, 2.688, -7.19], [0.004, 0.004, -7.185], [-4.67, 2.695, -7.183], [-1.562, 2.696, -7.166], [3.114, 5.358, -7.16], [-0.008, 5.395, -7.158], [-4.662, 2.695, -5.27], [-3.102, 5.377, -5.28], [-1.556, 2.692, -5.262], [-0.004, 5.385, -5.258], [0.003, -0.0, -5.272], [1.556, 2.687, -5.273], [3.109, 5.371, -5.259], [-6.214, 3.586, -4.684], [3.108, 3.578, -4.686], [-3.109, 3.588, -4.685], [-1.558, 6.278, -4.683], [-1.551, 0.896, -4.686], [0.002, 3.586, -4.687], [1.555, 6.278, -4.686], [-6.212, 3.586, -2.781], [3.106, 3.586, -2.781], [-3.106, 3.586, -2.781], [-1.553, 6.276, -2.781], [-1.553, 0.897, -2.781], [0.0, 3.586, -2.781], [1.553, 6.276, -2.781], [-4.659, 2.69, -2.193], [-3.106, 5.38, -2.193], [-1.553, 2.69, -2.193], [0.0, 5.38, -2.193], [0.0, 0.0, -2.193], [1.553, 2.69, -2.193], [3.106, 5.38, -2.193], [-4.659, 2.69, -0.294], [-3.106, 5.38, -0.294], [-1.553, 2.69, -0.294], [0.0, 5.38, -0.294], [0.0, 0.0, -0.294], [1.553, 2.69, -0.294], [3.106, 5.38, -0.294], [-6.212, 3.586, 0.294], [3.106, 3.586, 0.294], [-3.106, 3.586, 0.294], [-1.553, 6.276, 0.294], [-1.553, 0.897, 0.294], [0.0, 3.586, 0.294], [1.553, 6.276, 0.294], [-6.212, 3.586, 2.193], [3.106, 3.586, 2.193], [-3.106, 3.586, 2.193], [-1.553, 6.276, 2.193], [-1.553, 0.897, 2.193], [0.0, 3.586, 2.193], [1.553, 6.276, 2.193], [-4.659, 2.69, 2.781], [-3.106, 5.38, 2.781], [-1.553, 2.69, 2.781], [0.0, 5.38, 2.781], [0.0, 0.0, 2.781], [1.553, 2.69, 2.781], [3.106, 5.38, 2.781], [-4.66, 2.688, 4.677], [-3.102, 5.379, 4.677], [-1.554, 2.686, 4.688], [0.001, 5.379, 4.669], [-0.001, 0.004, 4.688], [1.554, 2.692, 4.677], [3.111, 5.379, 4.688], [-6.207, 3.59, 5.268], [3.108, 3.579, 5.268], [-3.112, 3.588, 5.267], [-1.545, 6.272, 5.274], [-1.552, 0.896, 5.292], [-0.0, 3.594, 5.274], [1.547, 6.271, 5.274], [-6.2, 3.59, 7.161], [-3.114, 3.595, 7.161], [3.104, 3.574, 7.161], [1.551, 6.258, 7.168], [-0.014, 3.598, 7.168], [-1.535, 6.283, 7.169], [-1.552, 0.896, 7.215], [3.088, 5.349, 7.74], [-1.57, 2.721, 7.739], [-7.728, 2.688, 7.741], [-4.656, 2.664, 7.759], [-3.085, 5.394, 7.759], [1.53, 2.699, 7.759], [0.001, 5.379, 7.842], [-1.658, 2.659, 9.632], [3.188, 5.301, 9.633], [0.03, 0.107, 9.635], [-4.654, 2.668, 9.652], [1.537, 2.696, 9.652], [-3.091, 5.391, 9.653], [0.002, 5.378, 9.748], [-1.551, 0.896, 10.052], [-3.18, 3.622, 10.241], [3.111, 3.503, 10.242], [-6.139, 3.631, 10.244], [-0.1, 3.559, 10.3], [1.626, 6.2, 10.3], [-1.524, 6.374, 10.301], [-4.66, 4.475, 12.074], [-0.631, 3.197, 12.35], [2.199, 5.919, 12.352], [-1.571, 7.008, 12.352], [-1.554, 0.891, 13.448], [-2.304, 4.881, 13.606], [1.576, 3.628, 13.607], [-5.489, 2.235, 13.609], [-3.113, 2.667, 14.984], [0.771, 1.349, 14.985], [3.898, 4.022, 14.985], [0.001, 5.369, 15.145], [-2.351, 4.92, 16.447], [1.561, 3.55, 16.446], [-5.422, 2.244, 16.449], [-1.553, 0.881, 16.358], [-0.786, 3.11, 17.821], [-4.655, 4.468, 17.849], [2.352, 5.809, 17.82], [-1.556, 7.176, 17.823], [-2.321, 4.923, 19.233], [1.557, 3.571, 19.23], [-5.426, 2.222, 19.232], [-1.548, 0.886, 19.222], [0.009, 5.356, 20.63], [3.896, 4.048, 20.646], [-3.089, 2.664, 20.649], [0.758, 1.322, 20.647], [-2.303, 4.92, 22.023], [1.559, 3.564, 22.015], [-5.437, 2.196, 22.019], [-1.572, 0.912, 22.107], [-0.749, 3.133, 23.507], [-4.642, 4.445, 23.355], [2.325, 5.771, 23.504], [-1.592, 7.204, 23.468]]}, "structure_relaxed_in_r2scan": {"lattice_angstrom": [[6.212, 5.38, 0.0], [-7.765, 2.69, 0.0], [-3.195, -1.81, 40.232]], "species": ["Pt", "Pt", "Pt", "Pt", "Sb", "Sb", "Sb", "Sb", "Pt", "Pt", "Pt", "Pt", "Pt", "Al", "Al", "Al", "Al", "Al", "Al", "Al", "N", "N", "N", "N", "N", "N", "N", "Al", "Al", "Al", "Al", "Al", "Al", "Al", "N", "N", "N", "N", "N", "N", "N", "Al", "Al", "Al", "Al", "Al", "Al", "Al", "N", "N", "N", "N", "N", "N", "N", "Al", "Al", "Al", "Al", "Al", "Al", "Al", "N", "N", "N", "N", "N", "N", "N", "Al", "Al", "Al", "Al", "Al", "Al", "Al", "N", "N", "N", "N", "N", "N", "N", "Al", "Al", "Al", "Al", "Al", "Al", "Al", "N", "N", "N", "N", "N", "N", "N", "Al", "Al", "Al", "Al", "Al", "Al", "Al", "N", "N", "N", "N", "N", "N", "N", "Al", "Al", "Al", "Al", "Al", "Al", "Al", "N", "N", "N", "N", "N", "N", "N", "Al", "Al", "Al", "Al", "Al", "Al", "Al", "N", "N", "N", "N", "N", "N", "N", "Sb", "Sb", "Sb", "Sb", "Pt", "Pt", "Pt", "Pt", "Sb", "Sb", "Sb", "Sb", "Pt", "Pt", "Pt", "Pt", "Sb", "Sb", "Sb", "Sb", "Pt", "Pt", "Pt", "Pt", "Sb", "Sb", "Sb", "Sb", "Pt", "Pt", "Pt", "Pt", "Sb", "Sb", "Sb", "Sb"], "cartesian_positions_angstrom": [[-2.224, 4.075, -15.456], [0.919, 6.715, -15.458], [4.899, 5.268, -15.384], [1.65, 2.663, -15.106], [-0.032, 4.65, -13.915], [-3.748, 5.82, -13.814], [-6.86, 3.057, -13.73], [-3.006, 1.875, -13.965], [4.65, 5.443, -12.574], [-2.289, 4.08, -12.552], [0.964, 6.806, -12.539], [-0.069, 2.394, -12.404], [2.093, 4.261, -12.373], [-0.083, 0.061, -10.336], [0.085, 5.457, -10.31], [-3.035, 5.302, -10.32], [1.511, 2.743, -10.286], [-4.701, 2.614, -10.292], [-1.535, 2.744, -10.279], [3.141, 5.357, -10.262], [-6.235, 3.604, -9.745], [-1.53, 6.31, -9.744], [-3.154, 3.536, -9.656], [3.164, 3.528, -9.699], [-0.002, 3.676, -9.631], [-1.576, 0.955, -9.611], [1.615, 6.254, -9.569], [-6.216, 3.594, -7.805], [-1.543, 6.289, -7.804], [-3.117, 3.577, -7.761], [3.122, 3.575, -7.779], [-0.003, 3.615, -7.744], [-1.558, 0.913, -7.736], [1.568, 6.274, -7.71], [-3.088, 5.38, -7.19], [1.555, 2.693, -7.19], [0.006, 0.006, -7.189], [-4.673, 2.702, -7.162], [-1.554, 2.706, -7.156], [3.119, 5.361, -7.15], [-0.007, 5.401, -7.155], [-4.664, 2.699, -5.267], [-3.099, 5.382, -5.282], [-1.553, 2.696, -5.263], [-0.005, 5.388, -5.264], [0.004, 0.002, -5.282], [1.555, 2.69, -5.281], [3.111, 5.372, -5.26], [-6.216, 3.591, -4.68], [3.109, 3.579, -4.681], [-3.107, 3.592, -4.68], [-1.556, 6.282, -4.678], [-1.549, 0.898, -4.682], [0.004, 3.59, -4.682], [1.556, 6.28, -4.681], [-6.212, 3.586, -2.781], [3.106, 3.586, -2.781], [-3.106, 3.586, -2.781], [-1.553, 6.276, -2.781], [-1.553, 0.897, -2.781], [0.0, 3.586, -2.781], [1.553, 6.276, -2.781], [-4.659, 2.69, -2.193], [-3.106, 5.38, -2.193], [-1.553, 2.69, -2.193], [0.0, 5.38, -2.193], [0.0, 0.0, -2.193], [1.553, 2.69, -2.193], [3.106, 5.38, -2.193], [-4.659, 2.69, -0.294], [-3.106, 5.38, -0.294], [-1.553, 2.69, -0.294], [0.0, 5.38, -0.294], [0.0, 0.0, -0.294], [1.553, 2.69, -0.294], [3.106, 5.38, -0.294], [-6.212, 3.586, 0.294], [3.106, 3.586, 0.294], [-3.106, 3.586, 0.294], [-1.553, 6.276, 0.294], [-1.553, 0.897, 0.294], [0.0, 3.586, 0.294], [1.553, 6.276, 0.294], [-6.212, 3.586, 2.193], [3.106, 3.586, 2.193], [-3.106, 3.586, 2.193], [-1.553, 6.276, 2.193], [-1.553, 0.897, 2.193], [0.0, 3.586, 2.193], [1.553, 6.276, 2.193], [-4.659, 2.69, 2.781], [-3.106, 5.38, 2.781], [-1.553, 2.69, 2.781], [0.0, 5.38, 2.781], [0.0, 0.0, 2.781], [1.553, 2.69, 2.781], [3.106, 5.38, 2.781], [-4.662, 2.688, 4.68], [-3.105, 5.377, 4.679], [-1.557, 2.684, 4.694], [-0.0, 5.378, 4.669], [-0.003, 0.004, 4.694], [1.552, 2.691, 4.679], [3.11, 5.378, 4.693], [-6.207, 3.591, 5.263], [3.107, 3.577, 5.262], [-3.115, 3.588, 5.263], [-1.546, 6.269, 5.264], [-1.555, 0.895, 5.289], [0.0, 3.594, 5.265], [1.544, 6.271, 5.266], [-6.2, 3.586, 7.165], [-3.115, 3.595, 7.164], [3.099, 3.573, 7.163], [1.546, 6.258, 7.164], [-0.012, 3.597, 7.163], [-1.539, 6.277, 7.161], [-1.556, 0.894, 7.228], [3.078, 5.347, 7.722], [-1.567, 2.724, 7.719], [-7.73, 2.679, 7.715], [-4.656, 2.662, 7.751], [-3.088, 5.395, 7.752], [1.528, 2.698, 7.752], [-0.003, 5.378, 7.828], [-1.66, 2.656, 9.615], [3.18, 5.301, 9.621], [0.023, 0.103, 9.611], [-4.659, 2.671, 9.658], [1.534, 2.69, 9.659], [-3.092, 5.39, 9.656], [-0.002, 5.38, 9.74], [-1.556, 0.893, 9.99], [-3.169, 3.616, 10.222], [3.109, 3.51, 10.234], [-6.16, 3.619, 10.217], [-0.105, 3.561, 10.294], [1.62, 6.198, 10.295], [-1.524, 6.377, 10.297], [-4.642, 4.495, 12.103], [-0.634, 3.216, 12.345], [2.205, 5.919, 12.353], [-1.566, 7.032, 12.349], [-1.55, 0.921, 13.402], [-2.295, 4.892, 13.598], [1.555, 3.642, 13.609], [-5.518, 2.208, 13.616], [-3.147, 2.672, 14.97], [0.752, 1.354, 14.966], [3.865, 3.989, 14.987], [-0.031, 5.37, 15.169], [-2.4, 4.903, 16.466], [1.563, 3.526, 16.461], [-5.396, 2.278, 16.456], [-1.578, 0.863, 16.289], [-0.786, 3.101, 17.833], [-4.653, 4.494, 17.888], [2.371, 5.821, 17.841], [-1.548, 7.198, 17.821], [-2.333, 4.955, 19.259], [1.514, 3.596, 19.267], [-5.438, 2.248, 19.242], [-1.542, 0.883, 19.209], [-0.008, 5.383, 20.653], [3.877, 4.07, 20.662], [-3.079, 2.641, 20.66], [0.746, 1.341, 20.669], [-2.27, 4.899, 22.03], [1.584, 3.618, 22.075], [-5.383, 2.175, 22.035], [-1.519, 0.887, 22.135], [-0.702, 3.066, 23.551], [-4.597, 4.454, 23.368], [2.425, 5.81, 23.58], [-1.548, 7.184, 23.505]]}}, {"contact_face": "(10-10)", "contact_strains_percent": [-0.9, -2.7], "area_angstrom2": 66.8, "formula": "Al72N72Pt26Sb21", "electron_barrier_eV": 3.73, "hole_barrier_eV": 1.88, "interface_energy_J_per_m2": 2.1, "rough_electron_barrier_at_the_opposite_face_eV": 2.88, "k_mesh": [6, 2, 1], "largest_force_eV_per_angstrom": 0.089, "relaxation_settled": true, "thickest_mixed_layer_angstrom": 0.0, "contact_atoms": 47, "contact_atoms_over_3.6_angstrom_from_the_semiconductors": 32, "structure_from_the_learned_potential": {"lattice_angstrom": [[4.659, 2.69, 0.0], [-6.212, 10.759, 0.0], [-2.132, -2.264, 37.296]], "species": ["Sb", "Sb", "Sb", "Sb", "Sb", "Sb", "Pt", "Pt", "Pt", "Pt", "Pt", "Pt", "Pt", "Al", "Al", "Al", "Al", "Al", "Al", "Al", "Al", "N", "N", "N", "N", "N", "N", "N", "N", "Al", "Al", "Al", "Al", "Al", "Al", "Al", "Al", "N", "N", "N", "N", "N", "N", "N", "N", "Al", "Al", "Al", "Al", "Al", "Al", "Al", "Al", "N", "N", "N", "N", "N", "N", "N", "N", "Al", "Al", "Al", "Al", "Al", "Al", "Al", "Al", "N", "N", "N", "N", "N", "N", "N", "N", "Al", "Al", "Al", "Al", "Al", "Al", "Al", "Al", "N", "N", "N", "N", "N", "N", "N", "N", "Al", "Al", "Al", "Al", "Al", "Al", "Al", "Al", "N", "N", "N", "N", "N", "N", "N", "N", "Al", "Al", "Al", "Al", "Al", "Al", "Al", "Al", "N", "N", "N", "N", "N", "N", "N", "N", "Al", "Al", "Al", "Al", "Al", "Al", "Al", "Al", "N", "N", "N", "N", "N", "N", "N", "N", "Al", "Al", "Al", "Al", "Al", "Al", "Al", "Al", "N", "N", "N", "N", "N", "N", "N", "N", "Sb", "Pt", "Sb", "Sb", "Pt", "Pt", "Pt", "Pt", "Pt", "Pt", "Sb", "Sb", "Sb", "Sb", "Sb", "Sb", "Pt", "Pt", "Pt", "Pt", "Pt", "Pt", "Sb", "Sb", "Sb", "Sb", "Sb", "Sb", "Pt", "Pt", "Pt", "Pt", "Pt", "Pt"], "cartesian_positions_angstrom": [[1.784, 7.709, -15.04], [3.824, 4.12, -15.049], [-0.308, 11.325, -15.015], [-3.621, 11.95, -13.84], [-1.587, 8.204, -13.374], [0.48, 4.46, -13.566], [-1.61, 5.587, -12.51], [-1.767, 10.68, -12.579], [2.726, 3.545, -12.542], [0.429, 1.943, -12.543], [-3.829, 7.171, -12.446], [0.682, 7.02, -12.655], [-4.477, 9.846, -12.457], [-6.148, 10.778, -10.391], [3.152, 5.319, -10.373], [-0.051, 5.424, -10.321], [1.537, 8.084, -10.34], [1.56, 2.693, -10.303], [-3.107, 10.723, -10.294], [-0.01, 10.77, -10.266], [-1.58, 8.06, -10.022], [1.572, 6.248, -9.77], [-0.006, 3.617, -9.746], [1.583, 0.907, -9.679], [-1.567, 11.679, -9.686], [3.144, 3.56, -9.68], [-3.12, 8.962, -9.601], [-1.581, 6.268, -9.606], [-0.012, 8.953, -9.628], [1.561, 6.265, -7.802], [0.002, 3.589, -7.798], [1.555, 0.902, -7.763], [3.12, 3.582, -7.764], [-1.562, 11.669, -7.758], [-3.126, 8.98, -7.693], [-1.557, 6.253, -7.698], [0.007, 8.966, -7.71], [-1.546, 2.694, -7.208], [1.553, 2.699, -7.199], [0.016, 5.372, -7.192], [-3.108, 10.775, -7.161], [0.008, 0.004, -7.173], [-4.675, 8.07, -7.157], [1.548, 8.044, -7.167], [-1.561, 8.064, -7.168], [-4.667, 8.072, -5.253], [-3.107, 10.77, -5.258], [1.553, 8.055, -5.259], [-1.554, 8.067, -5.254], [3.11, 5.38, -5.284], [0.011, 5.372, -5.274], [0.002, 0.005, -5.266], [1.552, 2.694, -5.28], [-1.555, 11.66, -4.678], [1.552, 0.904, -4.685], [0.001, 8.963, -4.686], [-3.108, 8.968, -4.687], [1.557, 6.267, -4.685], [-1.55, 6.269, -4.694], [3.104, 3.589, -4.694], [-0.001, 3.584, -4.691], [-1.553, 11.656, -2.781], [1.553, 0.897, -2.781], [0.0, 8.966, -2.781], [-3.106, 8.966, -2.781], [1.553, 6.276, -2.781], [-1.553, 6.276, -2.781], [3.106, 3.586, -2.781], [0.0, 3.586, -2.781], [-4.659, 8.069, -2.193], [-3.106, 10.759, -2.193], [1.553, 8.069, -2.193], [-1.553, 8.069, -2.193], [3.106, 5.38, -2.193], [0.0, 5.38, -2.193], [0.0, 0.0, -2.193], [1.553, 2.69, -2.193], [-4.659, 8.069, -0.294], [-3.106, 10.759, -0.294], [1.553, 8.069, -0.294], [-1.553, 8.069, -0.294], [3.106, 5.38, -0.294], [0.0, 5.38, -0.294], [0.0, 0.0, -0.294], [1.553, 2.69, -0.294], [-1.553, 11.656, 0.294], [1.553, 0.897, 0.294], [0.0, 8.966, 0.294], [-3.106, 8.966, 0.294], [1.553, 6.276, 0.294], [-1.553, 6.276, 0.294], [3.106, 3.586, 0.294], [0.0, 3.586, 0.294], [-1.553, 11.656, 2.193], [1.553, 0.897, 2.193], [0.0, 8.966, 2.193], [-3.106, 8.966, 2.193], [1.553, 6.276, 2.193], [-1.553, 6.276, 2.193], [3.106, 3.586, 2.193], [0.0, 3.586, 2.193], [-4.659, 8.069, 2.781], [-3.106, 10.759, 2.781], [1.553, 8.069, 2.781], [-1.553, 8.069, 2.781], [3.106, 5.38, 2.781], [0.0, 5.38, 2.781], [0.0, 0.0, 2.781], [1.553, 2.69, 2.781], [-4.662, 8.073, 4.692], [-3.106, 10.76, 4.678], [1.56, 8.071, 4.681], [-1.551, 8.068, 4.674], [3.109, 5.379, 4.68], [0.002, 5.38, 4.686], [0.001, -0.003, 4.688], [1.552, 2.687, 4.682], [-1.565, 11.655, 5.276], [1.555, 0.897, 5.274], [0.002, 8.957, 5.255], [-3.096, 8.966, 5.264], [1.557, 6.276, 5.272], [-1.548, 6.28, 5.286], [3.101, 3.589, 5.266], [-0.001, 3.586, 5.283], [-0.0, 8.964, 7.143], [3.102, 3.582, 7.16], [1.558, 6.275, 7.165], [-3.093, 8.973, 7.164], [-4.652, 11.646, 7.181], [0.008, 3.585, 7.186], [-1.589, 11.649, 7.19], [-1.54, 6.295, 7.193], [0.004, 10.758, 7.664], [-1.561, 13.461, 7.731], [-3.106, 5.38, 7.75], [3.101, 5.37, 7.778], [0.014, 5.384, 7.779], [1.561, 2.689, 7.782], [-3.132, 10.729, 7.805], [-1.534, 8.093, 7.803], [-0.064, 10.813, 9.518], [-6.173, 10.688, 9.619], [-3.1, 5.438, 9.624], [-1.524, 2.662, 9.661], [0.0, 5.374, 9.687], [1.558, 2.65, 9.693], [-1.524, 8.126, 9.746], [-3.101, 10.723, 9.802], [-1.561, 11.636, 10.129], [-0.001, 3.571, 10.18], [-1.539, 6.305, 10.154], [-4.678, 11.639, 10.241], [3.141, 3.546, 10.265], [1.57, 6.299, 10.242], [0.058, 9.076, 10.253], [-3.163, 8.858, 10.29], [-3.806, 7.542, 12.053], [-0.132, 3.744, 12.29], [3.572, 3.21, 12.319], [1.841, 6.539, 12.314], [-1.595, 6.171, 12.288], [1.389, 1.286, 12.363], [-4.366, 9.645, 13.576], [0.026, 7.941, 13.689], [-2.35, 11.628, 13.705], [1.902, 4.43, 13.911], [-0.486, 5.383, 14.551], [-2.052, 9.185, 14.688], [1.702, 1.973, 14.881], [2.964, 5.036, 16.205], [0.997, 8.562, 16.064], [-1.074, 12.173, 15.98], [-1.335, 4.899, 16.975], [-3.377, 8.414, 16.846], [0.561, 1.207, 17.133], [0.972, 6.274, 17.651], [-1.073, 9.809, 17.462], [2.907, 2.531, 17.478], [0.689, 3.724, 18.535], [-1.389, 7.273, 18.395], [-3.45, 10.755, 18.451], [1.977, 6.868, 19.998], [-0.111, 10.305, 19.911], [4.059, 3.222, 19.783], [-2.362, 6.734, 20.785], [-4.563, 10.163, 20.827], [-0.391, 3.026, 20.878], [-0.022, 8.054, 21.519], [-2.265, 11.549, 21.16], [1.952, 4.374, 21.276]]}, "structure_relaxed_in_r2scan": {"lattice_angstrom": [[4.659, 2.69, 0.0], [-6.212, 10.759, 0.0], [-2.089, -2.155, 37.243]], "species": ["Sb", "Sb", "Sb", "Sb", "Sb", "Sb", "Pt", "Pt", "Pt", "Pt", "Pt", "Pt", "Pt", "Al", "Al", "Al", "Al", "Al", "Al", "Al", "Al", "N", "N", "N", "N", "N", "N", "N", "N", "Al", "Al", "Al", "Al", "Al", "Al", "Al", "Al", "N", "N", "N", "N", "N", "N", "N", "N", "Al", "Al", "Al", "Al", "Al", "Al", "Al", "Al", "N", "N", "N", "N", "N", "N", "N", "N", "Al", "Al", "Al", "Al", "Al", "Al", "Al", "Al", "N", "N", "N", "N", "N", "N", "N", "N", "Al", "Al", "Al", "Al", "Al", "Al", "Al", "Al", "N", "N", "N", "N", "N", "N", "N", "N", "Al", "Al", "Al", "Al", "Al", "Al", "Al", "Al", "N", "N", "N", "N", "N", "N", "N", "N", "Al", "Al", "Al", "Al", "Al", "Al", "Al", "Al", "N", "N", "N", "N", "N", "N", "N", "N", "Al", "Al", "Al", "Al", "Al", "Al", "Al", "Al", "N", "N", "N", "N", "N", "N", "N", "N", "Al", "Al", "Al", "Al", "Al", "Al", "Al", "Al", "N", "N", "N", "N", "N", "N", "N", "N", "Sb", "Pt", "Sb", "Sb", "Pt", "Pt", "Pt", "Pt", "Pt", "Pt", "Sb", "Sb", "Sb", "Sb", "Sb", "Sb", "Pt", "Pt", "Pt", "Pt", "Pt", "Pt", "Sb", "Sb", "Sb", "Sb", "Sb", "Sb", "Pt", "Pt", "Pt", "Pt", "Pt", "Pt"], "cartesian_positions_angstrom": [[1.756, 7.605, -15.031], [3.856, 4.097, -15.052], [-0.274, 11.266, -14.99], [-3.553, 11.964, -13.796], [-1.593, 8.127, -13.282], [0.51, 4.416, -13.634], [-1.602, 5.41, -12.565], [-1.711, 10.642, -12.59], [2.734, 3.575, -12.55], [0.441, 1.943, -12.553], [-3.792, 7.062, -12.386], [0.662, 6.903, -12.635], [-4.368, 9.782, -12.498], [-6.152, 10.798, -10.392], [3.139, 5.339, -10.388], [-0.054, 5.437, -10.317], [1.536, 8.102, -10.336], [1.557, 2.702, -10.312], [-3.112, 10.72, -10.302], [0.004, 10.779, -10.281], [-1.583, 8.073, -10.024], [1.57, 6.265, -9.743], [-0.008, 3.628, -9.738], [1.587, 0.913, -9.674], [-1.565, 11.686, -9.701], [3.14, 3.575, -9.675], [-3.118, 8.972, -9.581], [-1.581, 6.283, -9.597], [-0.021, 8.963, -9.609], [1.56, 6.272, -7.807], [-0.002, 3.596, -7.811], [1.556, 0.907, -7.776], [3.116, 3.587, -7.777], [-1.563, 11.674, -7.781], [-3.124, 8.984, -7.697], [-1.559, 6.26, -7.709], [0.005, 8.973, -7.714], [-1.547, 2.697, -7.199], [1.548, 2.704, -7.194], [0.013, 5.378, -7.183], [-3.106, 10.781, -7.157], [0.007, 0.008, -7.175], [-4.678, 8.079, -7.153], [1.548, 8.051, -7.158], [-1.56, 8.069, -7.153], [-4.669, 8.076, -5.256], [-3.108, 10.774, -5.262], [1.552, 8.058, -5.26], [-1.555, 8.069, -5.254], [3.108, 5.382, -5.288], [0.01, 5.374, -5.276], [0.0, 0.006, -5.274], [1.55, 2.696, -5.285], [-1.555, 11.664, -4.674], [1.55, 0.906, -4.683], [0.001, 8.967, -4.68], [-3.108, 8.972, -4.683], [1.556, 6.27, -4.68], [-1.55, 6.272, -4.686], [3.104, 3.59, -4.691], [-0.002, 3.586, -4.687], [-1.553, 11.656, -2.781], [1.553, 0.897, -2.781], [0.0, 8.966, -2.781], [-3.106, 8.966, -2.781], [1.553, 6.276, -2.781], [-1.553, 6.276, -2.781], [3.106, 3.586, -2.781], [0.0, 3.586, -2.781], [-4.659, 8.069, -2.193], [-3.106, 10.759, -2.193], [1.553, 8.069, -2.193], [-1.553, 8.069, -2.193], [3.106, 5.38, -2.193], [0.0, 5.38, -2.193], [0.0, 0.0, -2.193], [1.553, 2.69, -2.193], [-4.659, 8.069, -0.294], [-3.106, 10.759, -0.294], [1.553, 8.069, -0.294], [-1.553, 8.069, -0.294], [3.106, 5.38, -0.294], [0.0, 5.38, -0.294], [0.0, 0.0, -0.294], [1.553, 2.69, -0.294], [-1.553, 11.656, 0.294], [1.553, 0.897, 0.294], [0.0, 8.966, 0.294], [-3.106, 8.966, 0.294], [1.553, 6.276, 0.294], [-1.553, 6.276, 0.294], [3.106, 3.586, 0.294], [0.0, 3.586, 0.294], [-1.553, 11.656, 2.193], [1.553, 0.897, 2.193], [0.0, 8.966, 2.193], [-3.106, 8.966, 2.193], [1.553, 6.276, 2.193], [-1.553, 6.276, 2.193], [3.106, 3.586, 2.193], [0.0, 3.586, 2.193], [-4.659, 8.069, 2.781], [-3.106, 10.759, 2.781], [1.553, 8.069, 2.781], [-1.553, 8.069, 2.781], [3.106, 5.38, 2.781], [0.0, 5.38, 2.781], [0.0, 0.0, 2.781], [1.553, 2.69, 2.781], [-4.662, 8.072, 4.695], [-3.106, 10.76, 4.682], [1.559, 8.068, 4.684], [-1.552, 8.066, 4.676], [3.108, 5.378, 4.682], [0.001, 5.377, 4.69], [-0.001, -0.003, 4.693], [1.551, 2.686, 4.685], [-1.564, 11.654, 5.272], [1.555, 0.897, 5.268], [0.002, 8.956, 5.249], [-3.095, 8.965, 5.256], [1.556, 6.274, 5.268], [-1.549, 6.278, 5.281], [3.1, 3.589, 5.262], [-0.002, 3.584, 5.279], [0.003, 8.96, 7.141], [3.1, 3.582, 7.162], [1.557, 6.269, 7.167], [-3.09, 8.97, 7.16], [-4.652, 11.645, 7.18], [0.004, 3.579, 7.19], [-1.586, 11.646, 7.195], [-1.541, 6.291, 7.193], [0.009, 10.753, 7.657], [-1.561, 13.461, 7.717], [-3.105, 5.375, 7.74], [3.099, 5.369, 7.773], [0.011, 5.378, 7.767], [1.56, 2.687, 7.771], [-3.133, 10.726, 7.791], [-1.531, 8.088, 7.79], [-0.062, 10.801, 9.513], [-6.177, 10.691, 9.61], [-3.103, 5.434, 9.623], [-1.525, 2.664, 9.672], [-0.003, 5.359, 9.679], [1.548, 2.653, 9.69], [-1.509, 8.118, 9.735], [-3.1, 10.727, 9.789], [-1.555, 11.633, 10.099], [-0.0, 3.572, 10.187], [-1.536, 6.295, 10.14], [-4.678, 11.637, 10.22], [3.137, 3.54, 10.248], [1.558, 6.295, 10.225], [0.061, 9.076, 10.25], [-3.151, 8.856, 10.28], [-3.732, 7.625, 12.046], [-0.237, 3.647, 12.349], [3.552, 3.18, 12.306], [1.773, 6.534, 12.303], [-1.589, 6.148, 12.276], [1.374, 1.237, 12.356], [-4.379, 9.649, 13.652], [-0.011, 7.909, 13.706], [-2.348, 11.603, 13.692], [1.923, 4.444, 13.867], [-0.504, 5.292, 14.522], [-2.034, 9.206, 14.738], [1.672, 1.964, 14.834], [2.913, 5.046, 16.186], [0.985, 8.56, 16.053], [-1.115, 12.185, 16.008], [-1.329, 4.893, 16.978], [-3.401, 8.406, 16.814], [0.525, 1.288, 17.097], [0.945, 6.298, 17.669], [-1.094, 9.826, 17.509], [2.943, 2.478, 17.526], [0.715, 3.734, 18.488], [-1.413, 7.293, 18.388], [-3.502, 10.716, 18.407], [2.026, 6.933, 19.95], [-0.109, 10.313, 19.931], [4.112, 3.234, 19.762], [-2.342, 6.795, 20.79], [-4.488, 10.19, 20.813], [-0.325, 3.039, 20.825], [0.036, 8.052, 21.566], [-2.206, 11.607, 21.232], [1.976, 4.474, 21.188]]}}], "notes_on_the_results": {"notes": ["the search could add or remove atoms at the chemical potentials given, as if from a reservoir, and the interface energy includes what that gained; had the two crystals been their only source, with pure elements left over, the same cells would give 2.24 J/m², or less if those elements reacted in turn"]}, "run_times": ["structure search with the learned potential PET-MAD, 2 runs (175 to 191 atoms): 617 to 646 s each on 16 vCPUs (Intel Xeon).", "r²SCAN relaxation in our DFT code, 2 runs (175 to 191 atoms): 599 to 664 s each on 16 vCPUs (Intel Xeon).", "r²SCAN single point in our DFT code (175 atoms): 779 s on 16 vCPUs (Intel Xeon).", "r²SCAN single point in our DFT code (191 atoms): 237 s on 16 vCPUs (Intel Xeon)."]}